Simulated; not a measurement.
{"formula": "MgHf2Cu2", "space_group": "P4/mbm", "property": "relaxed structure and formation energy", "method": {"name": "r²SCAN", "program": "dft", "known_error": "On alloys and other crystals with few anions or none in our tests, it missed measured formation enthalpies by 0.05 eV per atom and volumes by 1.5% on average. Its competing phases and elements may have used any of our builds. Put on one zero, their energies agreed within 0.13 meV per atom in nine of ten, but about one magnetic run in fifty ended in another state."}, "notes": ["A learned potential took the relaxation's first steps, and DFT finished it. No distortion of lower symmetry was looked for, except any that an order of spins or orbitals brings, so the crystal may be unstable against one.", "The values with spin–orbit coupling rest on a further run, with no atom moved. All the others leave it out.", "The hull is built from a list of measured and predicted phases of these elements, in the same method. Most of those were relaxed by a learned potential and then loosely by DFT, which in a few left the potential's cell as it was.", "In our tests the cohesive energies of 22 transition metals missed by 0.4 eV per atom on average, and a compound carries its elements' errors in proportion.", "The states at the Fermi level are averaged over about 0.1 eV.", "The formation energy is relative to hcp Mg, hcp Hf and fcc Cu.", "Our list of phases has no other structure of this formula, so none was compared."], "values": {"formation_energy_eV_per_atom": -0.108, "energy_above_hull_meV_per_atom": 37, "cohesive_energy_eV_per_atom": 4.55, "band_gap_eV": 0.0, "states_at_fermi_level_per_eV_per_atom": 0.69, "unenhanced_sommerfeld_coefficient_mJ_per_K2_per_mol_of_atoms": 1.63, "density_g_per_cm3": 9.63, "volume_Å3_per_atom": 17.53, "magnetic_order": "none", "formation_energy_with_spin_orbit_eV_per_atom": -0.111, "band_gap_with_spin_orbit_eV": 0.0, "states_at_fermi_level_with_spin_orbit_per_eV_per_atom": 0.7, "dimensions_of_bonding": 3, "is_polar": false, "nearest_neighbours_Å": {"Cu–Cu": 2.55, "Hf–Cu": 2.7, "Mg–Cu": 2.83}, "neighbours": {"Mg": "4 Cu at 2.83 Å, 8 Hf at 3.17 Å and 2 Mg at 3.41 Å", "Hf": "6 Cu (2 at 2.70 and 4 at 2.72 Å), 4 Mg at 3.17 Å and 3 Hf (1 at 3.39 and 2 at 3.41 Å)", "Cu": "1 Cu at 2.55 Å, 6 Hf (2 at 2.70 and 4 at 2.72 Å) and 2 Mg at 2.83 Å"}, "lowest_mixture_of_other_formulas": [{"formula": "Hf2Cu", "space_group": "I4/mmm", "share_of_atoms": 0.439, "formation_energy_eV_per_atom": -0.153, "structure_is_from": "the Materials Project"}, {"formula": "Mg2Cu", "space_group": "Fddd", "share_of_atoms": 0.3, "formation_energy_eV_per_atom": -0.095, "structure_is_from": "the Materials Project"}, {"formula": "Hf7Cu10", "space_group": "Cmce", "share_of_atoms": 0.262, "formation_energy_eV_per_atom": -0.19, "structure_is_from": "the Materials Project"}], "energy_above_that_mixture_meV_per_atom": 37}, "structure": {"cell": {"a": 7.17, "c": 3.409}, "sites": [["Mg", "2a", 0, 0, 0], ["Hf", "4h", 0.1673, 0.6673, 0.5], ["Cu", "4g", 0.3743, 0.8743, 0]], "relaxed_in": "r²SCAN", "before_relaxation": {"source": "a calculated one from the Alexandria database", "space_group": "P4/mbm", "cell": {"a": 7.235, "c": 3.407}, "sites": [["Mg", "2a", 0, 0, 0], ["Hf", "4h", 0.1675, 0.6675, 0.5], ["Cu", "4g", 0.3744, 0.8744, 0]]}}, "notes_on_the_results": {"notes": ["No lower state came from starting with parallel or opposed spins."]}, "run_times": {"relaxation_and_ground_state": ["The learned potential PET-MAD, first guess at the structure, which DFT may not use (10 atoms): 12 s on 4 vCPUs (AMD EPYC).", "r²SCAN single point, 11 runs: from 13 s (10 atoms, 192 k-points, light settings) to 67 s (20 atoms, 96 k-points, spin-polarised, light settings) on 4 vCPUs (Intel Xeon), summing to 6.2 min.", "r²SCAN single point (20 atoms, 96 k-points, spin-polarised, light settings): 44 s on 16 vCPUs (Intel Xeon).", "r²SCAN relaxation (10 atoms, 275 k-points, 5 steps): 6 s on 16 vCPUs (AMD EPYC).", "r²SCAN single point with band energies (10 atoms, 252 k-points, bands at 148 k-points): 16 s on 16 vCPUs (Intel Xeon).", "r²SCAN single point with density of states (10 atoms, 108 k-points, 864-point k-mesh for the density of states): 29 s on 4 vCPUs (Intel Xeon).", "r²SCAN+SOC single point with density of states (10 atoms, 108 k-points, 864-point k-mesh for the density of states): 40 s on 16 vCPUs (Intel Xeon).", "Together these used 56 vCPU-minutes."]}}